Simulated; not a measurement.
{"material": "amorphous Al₄₉Si₃₂Hf₁₉ oxynitride with 20% N", "nominal_atomic_percent": {"Al": 18.88, "Hf": 7.32, "N": 12.29, "O": 49.18, "Si": 12.33}, "how_its_cells_were_made": "The learned potential PET-MAD-S 1.6 cooled 6 melts of about 97 atoms (starting temperature 3700 to 4300 K) at 81 to 95 K/ps, with its pressure corrected to DFT's, to 45% of their starting temperature, and then to 300 K in a few ps. VASP, in r²SCAN+rVV10 without spin, then relaxed each glass's atoms and volume at 0 K. Springs kept the hot anions from pairing. So fast a quench leaves more disorder than a real glass has, and the composition may really crystallise or unmix.", "cell": "Number 6 of 6. One cell's values scatter about the glass's.", "atoms_in_the_cell": {"Al": 18, "Hf": 7, "N": 12, "O": 47, "Si": 12}, "structure": {"method": "A learned potential's quench, last relaxed in r²SCAN+rVV10 by our DFT code.", "cubic_cell_side_angstrom": 10.367, "positions_angstrom": {"Al": [[4.85, 9.92, 4.39], [0.53, 2.73, 1.63], [6.58, 3.14, 7.4], [7.14, 7.62, 3.58], [7.62, 2.39, 1.58], [4.7, 5.56, 3.36], [3.98, 4.67, 8.01], [5.01, 2.17, 9.65], [4.42, 9.53, 10.11], [3.85, 7.8, 7.77], [0.28, 3.65, 4.72], [3.51, 1.74, 6.84], [2.7, 9.14, 2.41], [9.62, 10.26, 0.63], [9.14, 2.66, 9.44], [7.56, 10.13, 9.14], [1.88, 1.39, 4.17], [10.07, 8.92, 8.28]], "Hf": [[3.82, 1.68, 1.79], [1.71, 1.07, 9.62], [6.4, 9.96, 1.99], [5.1, 2.77, 4.24], [3.55, 4.72, 0.89], [9.44, 6.25, 5.46], [7.32, 7.61, 7.88]], "N": [[4.95, 6.02, 1.53], [5.2, 0.95, 3.2], [1.1, 0.05, 5.1], [4.21, 3.64, 2.66], [0.7, 5.32, 4.52], [3.72, 0.95, 10.24], [0.55, 2.53, 6.17], [7.03, 9.67, 7.46], [9.48, 7.26, 7.37], [9.21, 3.41, 0.91], [8.9, 7.37, 3.89], [5.31, 1.78, 7.86]], "O": [[6.34, 9.13, 3.95], [4.93, 4.69, 5.05], [9.57, 8.83, 1.62], [9.45, 5.48, 9.55], [7.28, 2.85, 3.29], [9.83, 10.3, 7.18], [5.63, 4.66, 7.32], [8.64, 0.99, 9.75], [4.33, 3.87, 9.59], [8.95, 1.35, 4.99], [3.23, 9.08, 4.22], [6.06, 2.27, 0.71], [7.44, 5.39, 0.94], [6.75, 2.68, 5.69], [6.89, 7.85, 1.79], [2.8, 3.45, 7.42], [0.93, 7.39, 9.1], [1.91, 8.72, 0.92], [4.62, 9.48, 8.29], [8.91, 4.04, 4.94], [2.17, 3.02, 0.97], [1.22, 7.61, 5.34], [8.0, 3.22, 8.31], [3.2, 6.33, 3.76], [3.52, 7.98, 9.62], [0.6, 4.96, 7.54], [0.52, 2.74, 8.91], [2.42, 0.58, 2.68], [9.85, 6.12, 1.68], [0.41, 1.16, 0.98], [0.78, 2.61, 3.39], [2.3, 0.97, 7.79], [6.22, 9.93, 10.3], [4.74, 0.26, 5.98], [6.37, 7.03, 9.57], [3.24, 6.16, 7.89], [3.28, 2.12, 5.07], [2.72, 8.8, 6.85], [6.03, 6.48, 4.26], [4.35, 9.35, 1.61], [0.48, 9.9, 9.54], [5.39, 7.23, 6.77], [8.08, 0.67, 1.81], [8.57, 8.7, 9.3], [2.12, 6.0, 0.51], [1.15, 7.62, 2.93], [7.48, 6.04, 6.28]], "Si": [[1.12, 3.39, 7.49], [8.05, 2.67, 4.72], [9.01, 5.14, 0.72], [5.56, 0.07, 7.38], [2.02, 9.05, 5.47], [5.85, 5.84, 5.92], [10.25, 0.89, 5.99], [9.91, 7.56, 2.5], [6.33, 6.6, 0.79], [2.11, 7.5, 10.28], [10.34, 6.21, 8.41], [1.69, 6.57, 4.13]]}}, "density": {"method": "The volume that VASP's r²SCAN+rVV10 gave after the learned potential's quench.", "known_error": "It was 4% from the measured density (root mean square) in 45 oxide glasses and dense films.", "g_per_cm3": 4.46}, "thermal_conductivity": {"method": "Calculated by the harmonic theory of Allen and Feldman, in r²SCAN+rVV10 without spin, by our plane-wave PAW DFT code. That relaxed the cell's atoms again at its volume, to 0.003 eV/Å, and found its force constants by perturbation theory, at 500 eV and Γ. They were interpolated to 4×4×4 wavevectors, with the long-ranged forces of the Born charges. A mode's diffusivity sums its couplings to the others by the heat flux, and we gave that sum's delta function a Gaussian's standard deviation of 1.6 meV, which is four spacings of the lower half of the modes. The modes have Bose–Einstein statistics, and the structure is frozen at every temperature. Anharmonicity, the long free paths of sound waves, any electrons' heat and a film's interfaces are left out.", "known_error": "It usually reads low, and it failed its check on films. For about 55 bulk oxide glasses at room temperature, it gave a median 0.8 of the measured value, and 0.65 to 1.1 for eight in ten. About a quarter of those were measured as diffusivities, which we multiplied by our own heat capacities. For 19 oxide and nitride films the median was 0.8 too, but that range was 0.5 to 1.6, and it predicted the changes between one laboratory's films no better than assuming none. In–Zn and In–Ga–Zn oxides read 0.45 to 0.75, and no oxide of Hf or Zr could be checked. Other temperatures are nearly unchecked, and the cold values can be much lower still, as Si₃N₄'s was at 100 K.", "at_300_k_w_per_m_k": 1.0, "along_x_y_and_z_at_300_k_w_per_m_k": [0.959, 1.01, 1.05], "by_temperature_w_per_m_k": {"100 K": 0.408, "150 K": 0.623, "200 K": 0.788, "250 K": 0.912, "300 K": 1.0, "400 K": 1.13, "500 K": 1.2, "600 K": 1.24}}, "dielectric_response": {"method": "Perturbation theory in r²SCAN+rVV10 by our DFT code, on a shifted 2×2×2 mesh, with the ions' part from the harmonic modes at Γ. One soft mode can dominate that part in a cell.", "known_error": "These weren't themselves checked against measurements. In 356 oxide cells both constants were a median 2% above those of a method in VASP, whose static constant erred by about 25% against measured oxides. That one was 1.6 to 1.8 times too high for five of nine films with much La or Zr, and only 0.4 to 0.6 of the four highest measured constants, those of Nb₂O₅, SrTa₂O₆, LaLuO₃ and a bismuth borate.", "electronic_dielectric_constant": 3.36, "static_dielectric_constant": 9.69, "mean_born_charges_e": {"Al": 2.82, "Hf": 4.28, "N": -2.38, "O": -1.99, "Si": 3.43}}, "run_times": ["r²SCAN+rVV10 relaxation, perturbation theory with a field and Allen–Feldman sums in our DFT code (96 atoms): 359 s on 16 vCPUs (AMD EPYC)."]}